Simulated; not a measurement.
{"material": "amorphous SiO₂/largely crystalline HfO₂ with an oxide layer of 75% Mo and 25% Sc", "family": "dipole layers between amorphous silica and largely crystalline hafnia", "design": {"dopant": "Sc", "codopant": "Mo", "share": 75}, "added_cations_1e14_per_cm2": {"Mo": 5.44, "Sc": 1.81}, "method": "Learned potentials made this structure. NEP89 quenched the two films, and PET-MAD relaxed them, and then, with every mass set to 25 u, melted the middle of the stack at 5000 K, held it at 3200 K for 4.5 ps, cooled it to 1400 K in 9 ps and then to 100 K, and relaxed it. r²SCAN at 500 eV (PAW, Γ point, dipole correction) then relaxed it for up to 12 steps, towards 0.12 eV/Å. Atoms tagged 0 stayed where the potentials put them, and those tagged 2 moved as one body. The undoped stacks' and crystalline oxides' values were calculated beforehand in the DFT code, with the same PAW files. A threshold shift is the vacuum step of a blank, which is the same stack with a layer of HfO₂, less this stack's.", "check_against_measurements": "This method missed its check: for six elements, differences between mean shifts were 0.32 V off, where 0.25 was allowed and predicting no change gives 0.44. That supports a large change's direction, and not its size. The other quantities are unchecked. No measured shift was compared for Mo. Measured with Sc alone, in other stacks: −0.05 V for a whole film of its oxide, with fixed charge taken out (Adachi et al., ECS Transactions 11(4), 157, 2007).", "limits": "There is no silicon channel, gate metal or fixed charge, and the layer was put at the interface by hand. The potentials have no explicit long-range electrostatics. PET-MAD's energies favour large dipoles more than r²SCAN's do, so it probably exaggerates differences between layers. The slab's free faces can set its gap. The melt's height is fixed by an assumed volume for each oxide, which the added thickness mostly repeats.", "note": "This is one small glass. Its step scatters from glass to glass by 0.6 to 1.2 V, depending on the layer, so only the mean of many is a prediction. A state's shares are as the DFT code divides it among the atoms, and another division would give other shares.", "zero_of_the_shifts": "The blank only adds HfO₂ to HfO₂, which should shift nothing, yet its vacuum step lies 0.26 ± 0.05 V from that of the stack with no layer, for an unknown cause. So the zero of these shifts is unsure by about that much, and those from the blank were mostly more negative than the measured ones. This layer's mean shift is negative from the blank and positive from the stack with no layer, so the calculation doesn't show which way it moves a threshold.", "threshold_shift_of_all_cells_V": {"mean": -0.142, "standard_error": 0.07, "cells": 127, "mean_from_the_stack_with_no_layer": 0.121}, "r2SCAN": {"vacuum_step_hafnia_less_silica_eV": -0.995, "slab_gap_eV": 2.162, "highest_filled_state_shares": {"Si": 0.0, "O": 0.95, "Hf": 0.05, "Mo": 0.0, "Sc": 0.0}, "lowest_empty_state_shares": {"Si": 0.01, "O": 0.37, "Hf": 0.0, "Mo": 0.59, "Sc": 0.02}, "threshold_shift_V": -0.513, "largest_force_left_eV_per_angstrom": 0.525, "dopants": {"Mo": {"effective_coordination_number": 4.04, "oxygen_bond_angstrom": 1.796, "share_of_its_oxygens_on_Si": 0.12, "share_of_its_oxygens_on_Hf": 0.33}, "Sc": {"effective_coordination_number": 4.76, "oxygen_bond_angstrom": 2.048, "share_of_its_oxygens_on_Si": 0.1, "share_of_its_oxygens_on_Hf": 0.4}}, "Si_O_Si_bridges": 46, "oxygens_on_one_Si": 4, "O_O_bonds": 0}, "structure_from_the_learned_potentials": {"cell_angstrom": [10.5, 10.5, 30.0], "elements": "Si O O O O O O Si O Si O O Si O Si Si O O O O O O O Si O Si Si Si O Si O O Si O Si O O O Si Si O O O O O O Si Si O O O O O O Si Si O O O O O Si Si O O O O Si O Si O Si O Hf Hf O Hf Hf Hf O O Hf Hf O O Hf Hf O Hf O O O O O O O Hf O Hf Hf O O O Hf O O O O O O Hf O O Hf O O O Hf O O O Hf O O O Hf O Hf O O O O O O O Hf Hf O Hf Hf O O O O Mo O O O O O O O O O O Mo Mo O O Sc Mo O Sc Mo O O O O O O O O Mo", "tags": "00010101010100010110011010101001110000010110100111100011001011001011111012222121222122121121212221111221221122111111122222211221112121211221211111111111111111111111111111111", "positions_angstrom": [[4.192, 7.309, 6.132], [10.113, 2.678, 6.808], [5.676, 0.878, 5.01], [3.338, 1.325, 16.539], [7.445, 2.252, 6.516], [3.803, 4.786, 12.068], [2.158, 2.069, 6.286], [3.26, 8.446, 11.558], [2.629, 6.923, 5.904], [0.368, 2.934, 13.686], [1.363, 6.406, 8.233], [1.711, 5.306, 10.643], [7.486, 5.762, 8.466], [6.693, 7.176, 8.353], [5.198, 10.013, 5.829], [8.038, 0.363, 9.585], [8.448, 8.192, 6.266], [7.622, 5.108, 9.928], [4.36, 7.389, 12.114], [10.499, 6.681, 5.865], [5.989, 3.708, 5.142], [2.676, 2.805, 10.825], [2.552, 7.823, 10.22], [3.377, 1.341, 7.082], [0.696, 10.43, 12.114], [1.363, 6.176, 6.605], [10.292, 1.045, 11.395], [5.959, 2.256, 5.892], [2.204, 8.478, 12.774], [1.162, 3.162, 6.968], [6.44, 9.789, 6.85], [7.98, 7.47, 11.136], [1.446, 6.672, 9.818], [8.907, 0.34, 10.95], [8.837, 1.728, 7.113], [5.156, 6.067, 5.773], [8.263, 9.516, 8.668], [6.666, 4.734, 7.512], [5.213, 7.354, 8.97], [9.531, 7.185, 11.609], [4.788, 8.552, 5.226], [7.239, 1.598, 13.22], [4.819, 6.073, 9.91], [4.737, 2.256, 6.992], [3.926, 9.934, 11.299], [1.644, 3.34, 8.524], [6.424, 5.077, 5.918], [5.528, 9.885, 10.879], [6.045, 8.918, 15.07], [9.12, 5.639, 12.1], [9.818, 3.714, 14.765], [8.926, 6.031, 7.783], [8.643, 1.626, 8.72], [3.774, 10.405, 6.498], [2.363, 4.194, 11.632], [7.658, 5.848, 11.363], [4.245, 7.67, 7.73], [7.83, 5.786, 5.418], [5.457, 8.61, 9.925], [1.404, 4.589, 6.282], [10.053, 8.118, 12.806], [0.785, 9.145, 13.038], [8.938, 6.659, 6.272], [8.978, 0.225, 6.5], [10.034, 2.236, 12.461], [2.813, 1.052, 8.58], [0.033, 7.259, 10.359], [1.982, 2.116, 9.531], [0.615, 1.445, 10.066], [4.794, 5.936, 11.558], [6.277, 5.58, 12.124], [8.029, 9.513, 7.058], [6.033, 9.767, 19.481], [9.539, 1.597, 24.563], [4.291, 9.43, 23.462], [0.792, 7.991, 24.987], [6.04, 1.595, 24.564], [0.716, 3.193, 19.579], [9.539, 6.846, 24.562], [4.307, 1.724, 21.023], [2.541, 8.314, 23.17], [7.789, 9.433, 23.466], [2.54, 6.843, 24.559], [4.23, 4.448, 21.039], [0.787, 5.551, 24.929], [0.79, 4.18, 23.461], [9.532, 5.891, 20.821], [7.785, 5.553, 24.936], [2.544, 0.65, 20.851], [0.768, 9.724, 21.342], [7.791, 2.745, 24.989], [4.462, 3.634, 17.431], [6.04, 3.066, 23.174], [2.498, 9.743, 19.41], [7.791, 7.995, 24.99], [4.289, 7.992, 24.988], [7.789, 4.183, 23.464], [9.5, 7.291, 19.331], [7.787, 8.477, 19.643], [6.064, 0.632, 20.891], [7.758, 6.974, 21.097], [2.54, 3.063, 23.169], [4.288, 2.742, 24.988], [4.332, 8.534, 19.667], [7.785, 0.304, 24.938], [9.528, 0.344, 22.978], [7.797, 1.731, 21.168], [6.114, 2.052, 19.296], [0.792, 2.742, 24.987], [2.536, 0.339, 22.977], [2.53, 5.862, 20.842], [7.773, 4.444, 21.293], [4.264, 9.723, 21.348], [4.4, 3.112, 19.485], [0.656, 9.557, 14.594], [4.506, 8.716, 17.494], [10.375, 0.002, 16.98], [0.791, 9.43, 23.461], [9.539, 8.318, 23.174], [6.035, 0.343, 22.978], [0.787, 0.301, 24.931], [4.29, 4.181, 23.461], [2.537, 5.589, 22.976], [2.553, 2.209, 19.269], [6.249, 4.577, 19.154], [6.04, 6.843, 24.563], [6.034, 5.592, 22.976], [6.048, 5.886, 20.784], [3.023, 6.263, 16.442], [4.284, 6.994, 21.112], [4.29, 0.3, 24.934], [6.154, 3.169, 15.596], [6.041, 8.316, 23.174], [2.724, 7.17, 19.201], [9.528, 5.593, 22.977], [7.877, 3.148, 19.677], [9.554, 0.607, 20.9], [9.54, 3.068, 23.174], [2.54, 1.594, 24.561], [0.696, 8.553, 19.619], [4.29, 5.55, 24.932], [9.534, 9.749, 19.412], [9.53, 4.535, 19.322], [0.838, 4.454, 21.286], [6.562, 0.232, 13.906], [6.022, 7.281, 19.284], [8.342, 5.451, 16.397], [7.436, 8.701, 17.492], [0.839, 7.02, 21.003], [8.234, 10.348, 14.886], [6.455, 0.467, 10.077], [1.078, 7.959, 17.563], [6.22, 9.748, 12.374], [5.142, 0.93, 14.655], [5.844, 6.394, 16.451], [9.531, 4.179, 16.538], [4.425, 2.624, 15.831], [8.206, 3.226, 17.41], [7.809, 9.694, 21.334], [1.349, 1.444, 16.526], [1.835, 6.34, 17.618], [0.434, 2.986, 17.384], [6.448, 4.549, 17.046], [9.663, 9.538, 15.685], [0.825, 1.742, 21.081], [9.379, 7.921, 15.99], [0.389, 5.445, 16.836], [3.481, 3.523, 14.776], [1.393, 3.945, 12.911], [9.541, 2.002, 19.403], [1.048, 1.865, 14.659], [2.029, 4.873, 19.0], [5.957, 8.154, 16.658]]}, "structure_after_r2SCAN": {"cell_angstrom": [10.5, 10.5, 30.0], "elements": "Si O O O O O O Si O Si O O Si O Si Si O O O O O O O Si O Si Si Si O Si O O Si O Si O O O Si Si O O O O O O Si Si O O O O O O Si Si O O O O O Si Si O O O O Si O Si O Si O Hf Hf O Hf Hf Hf O O Hf Hf O O Hf Hf O Hf O O O O O O O Hf O Hf Hf O O O Hf O O O O O O Hf O O Hf O O O Hf O O O Hf O O O Hf O Hf O O O O O O O Hf Hf O Hf Hf O O O O Mo O O O O O O O O O O Mo Mo O O Sc Mo O Sc Mo O O O O O O O O Mo", "tags": "00010101010100010110011010101001110000010110100111100011001011001011111012222121222122121121212221111221221122111111122222211221112121211221211111111111111111111111111111111", "positions_angstrom": [[4.192, 7.309, 6.132], [10.113, 2.678, 6.808], [5.676, 0.878, 5.01], [3.834, 1.42, 16.425], [7.445, 2.252, 6.516], [3.877, 4.761, 12.041], [2.158, 2.069, 6.286], [3.298, 8.442, 11.633], [2.629, 6.923, 5.904], [0.666, 2.778, 13.7], [1.363, 6.406, 8.233], [1.797, 5.266, 10.6], [7.486, 5.762, 8.466], [6.693, 7.176, 8.353], [5.198, 10.013, 5.829], [8.032, 0.372, 9.58], [8.448, 8.192, 6.266], [7.613, 5.091, 9.912], [4.415, 7.376, 12.138], [10.499, 6.681, 5.865], [5.989, 3.708, 5.142], [2.781, 2.776, 10.773], [2.556, 7.81, 10.304], [3.377, 1.341, 7.082], [0.695, 10.074, 11.738], [1.363, 6.176, 6.605], [10.37, 0.899, 11.356], [5.959, 2.256, 5.892], [2.302, 8.512, 12.906], [1.162, 3.162, 6.968], [6.44, 9.789, 6.85], [8.058, 7.399, 11.197], [1.488, 6.649, 9.825], [8.901, 0.368, 10.94], [8.837, 1.728, 7.113], [5.156, 6.067, 5.773], [8.263, 9.516, 8.668], [6.666, 4.734, 7.512], [5.213, 7.354, 8.97], [9.604, 7.031, 11.633], [4.788, 8.552, 5.226], [7.431, 1.694, 12.901], [4.842, 6.079, 9.917], [4.737, 2.256, 6.992], [3.983, 9.92, 11.347], [1.644, 3.34, 8.524], [6.424, 5.077, 5.918], [5.566, 9.881, 10.87], [6.412, 8.862, 14.858], [9.157, 5.482, 12.056], [10.134, 3.596, 14.743], [8.926, 6.031, 7.783], [8.643, 1.626, 8.72], [3.774, 10.405, 6.498], [2.461, 4.16, 11.579], [7.695, 5.784, 11.368], [4.245, 7.67, 7.73], [7.83, 5.786, 5.418], [5.464, 8.616, 9.909], [1.404, 4.589, 6.282], [10.212, 7.858, 12.855], [0.796, 9.059, 12.965], [8.938, 6.659, 6.272], [8.978, 0.225, 6.5], [10.307, 1.915, 12.609], [2.813, 1.052, 8.58], [0.045, 7.153, 10.343], [2.001, 2.119, 9.521], [0.63, 1.484, 10.066], [4.847, 5.934, 11.564], [6.316, 5.544, 12.133], [8.029, 9.513, 7.058], [6.509, 9.899, 19.176], [10.013, 1.736, 24.274], [4.765, 9.569, 23.173], [1.266, 8.13, 24.698], [6.514, 1.734, 24.275], [1.196, 3.287, 19.353], [10.013, 6.985, 24.273], [4.734, 1.855, 20.755], [3.015, 8.452, 22.881], [8.263, 9.572, 23.176], [3.014, 6.982, 24.27], [4.703, 4.576, 20.789], [1.261, 5.689, 24.64], [1.264, 4.318, 23.172], [10.011, 6.01, 20.505], [8.259, 5.692, 24.647], [2.998, 0.73, 20.563], [1.246, 9.84, 21.038], [8.265, 2.884, 24.7], [4.927, 3.755, 17.191], [6.514, 3.204, 22.885], [2.956, 9.816, 19.091], [8.265, 8.133, 24.701], [4.763, 8.13, 24.699], [8.262, 4.322, 23.175], [9.945, 7.413, 19.018], [8.26, 8.626, 19.359], [6.498, 0.759, 20.607], [8.234, 7.123, 20.799], [3.014, 3.202, 22.88], [4.762, 2.881, 24.699], [4.807, 8.648, 19.358], [8.259, 0.442, 24.649], [10.002, 0.482, 22.69], [8.225, 1.852, 20.914], [6.536, 2.185, 19.043], [1.266, 2.88, 24.698], [3.009, 0.478, 22.688], [3.046, 5.982, 20.557], [8.28, 4.6, 20.999], [4.726, 9.854, 21.036], [4.813, 3.237, 19.231], [0.422, 9.835, 14.322], [4.973, 8.817, 17.208], [10.844, -0.084, 16.836], [1.264, 9.568, 23.172], [10.013, 8.456, 22.885], [6.509, 0.481, 22.689], [1.261, 0.439, 24.642], [4.764, 4.319, 23.172], [3.01, 5.728, 22.688], [2.989, 2.241, 18.969], [6.701, 4.704, 18.905], [6.514, 6.982, 24.274], [6.508, 5.731, 22.687], [6.542, 6.034, 20.491], [3.54, 6.303, 16.127], [4.814, 7.14, 20.832], [4.764, 0.439, 24.644], [6.565, 3.28, 15.325], [6.515, 8.455, 22.886], [3.341, 7.187, 18.886], [10.002, 5.732, 22.688], [8.304, 3.255, 19.434], [10.007, 0.728, 20.645], [10.014, 3.206, 22.885], [3.014, 1.732, 24.272], [1.138, 8.668, 19.294], [4.764, 5.688, 24.643], [9.989, 9.88, 19.149], [10.018, 4.656, 18.97], [1.287, 4.603, 20.995], [6.895, 0.341, 13.714], [6.54, 7.424, 18.912], [8.846, 5.526, 16.3], [8.059, 8.983, 17.091], [1.336, 7.135, 20.633], [8.392, 10.497, 14.798], [6.442, 0.48, 10.026], [1.616, 7.955, 17.328], [6.37, 9.754, 12.297], [5.513, 0.986, 14.572], [6.37, 6.472, 16.239], [9.978, 4.214, 16.474], [4.846, 2.707, 15.611], [8.583, 3.265, 17.255], [8.27, 9.825, 21.046], [1.846, 1.404, 16.508], [2.387, 6.347, 17.338], [0.868, 2.97, 17.23], [6.904, 4.599, 16.803], [9.742, 9.537, 15.753], [1.302, 1.857, 20.841], [9.923, 7.869, 15.742], [0.953, 5.407, 16.606], [3.851, 3.55, 14.563], [1.5, 3.874, 12.838], [9.992, 2.138, 19.209], [1.533, 1.846, 14.656], [2.614, 4.898, 18.753], [6.449, 8.22, 16.458]]}, "run_times": ["melt and quench of 2 cells with the learned potential PET-MAD, 64 runs (173 atoms): 3,276 to 6,754 s each on 4 vCPUs (AMD EPYC).", "r²SCAN relaxation, 128 runs (173 atoms): 110 to 1,056 s each on 16 vCPUs (AMD EPYC, Intel Xeon).", "HSE06 single point, 4 runs (173 atoms): 512 to 878 s each on 16 vCPUs (AMD EPYC, Intel Xeon)."]}